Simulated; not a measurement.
{"formula": "Sr4YTe5", "space_group": "I4/m", "property": "Bader charges", "method": {"name": "r²SCAN+rVV10, with Bader's analysis of the density", "program": "our DFT code", "known_error": "In our tests on over 100 crystals, our DFT code's and VASP's mean charges of an element differed by 0.01 e in the median, and by about 0.3 e at most, in perchlorates, where our DFT code's match a calculation with all the electrons."}, "notes": ["A Bader charge is not an oxidation state: in a salt it's usually smaller, and in an alloy it also counts how the atoms share the space.", "Our own script averages the atoms' charges, and gives any maximum of the density on a bond between two like atoms of a non-metal or metalloid to those atoms.", "Electrons between the atoms, as in an electride, count as an atom's unless the density has a maximum there.", "The values leave out spin–orbit coupling."], "values": {"mean_charges_e": {"Sr": 1.44, "Y": 1.79, "Te": -1.51}, "mean_basin_volumes_Å3": {"Sr": 20.3, "Y": 18.2, "Te": 49.8}}, "structure": {"cell": {"a": 10.327, "c": 6.536}, "sites": [["Sr", "8h", 0.1992, 0.4046, 0], ["Y", "2a", 0, 0, 0], ["Te", "2b", 0, 0, 0.5], ["Te", "8h", 0.0967, 0.7125, 0]], "relaxed_in": "r²SCAN+rVV10", "starting_structure": "a calculated one from the Alexandria database"}, "ground_state": {"method": "r²SCAN+rVV10", "program": "our DFT code", "energy_above_hull_meV_per_atom": 40, "magnetic_order": "none"}, "run_times": {"this_property": ["Our DFT code, r²SCAN+rVV10 single point with Bader charges (10 atoms, 256 k-points): 15 s on 16 vCPUs (AMD EPYC)."]}}